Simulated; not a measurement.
{"formula": "BaTaN2", "space_group": "Cmce", "property": "spin–orbit splittings at the band edges", "method": {"name": "r²SCAN with spin–orbit coupling", "program": "dft", "known_error": "In our tests on 11 semiconductors with no atom heavier than tellurium, r²SCAN's split-off energies were typically 5% under the measured ones (in Carrier and Wei, arXiv:cond-mat/0403409), while its gaps are usually too narrow, and its spin splittings have had only one test against measurement (Sakano et al., arXiv:1205.3005)."}, "notes": ["The bands, and so the gap, were made self-consistent with spin–orbit coupling, with no atom moved.", "The crystal has an inversion, which with time reversal keeps every level twofold, so no band's spins are split.", "Coordinates of k are in the reciprocal axes of the conventional cell."], "caution": "The crystal's structure or ground state is in some doubt; see the notes after the results.", "structure": {"cell": {"a": 5.975, "b": 12.8, "c": 7.865}, "sites": [["Ba", "8f", 0, 0.1689, 0.0823], ["Ta", "8f", 0, 0.0636, 0.6512], ["N", "8e", 0.25, 0.3598, 0.25], ["N", "8f", 0, 0.0952, 0.405]], "relaxed_in": "r²SCAN", "starting_structure": "a calculated one from the Open Quantum Materials Database"}, "values": {"r²SCAN_gap_without_the_coupling_eV": 0.14, "r²SCAN_gap_with_the_coupling_eV": 0.15, "valence_top_at": "near k = (0, 0, 0.33)", "conduction_bottom_at": "zone-boundary point k = (0, 1, 0)", "valence_spin_splitting_meV": 0, "valence_spin_splitting_coefficient_α_eV_Å": 0, "conduction_spin_splitting_meV": 0, "conduction_spin_splitting_coefficient_α_eV_Å": 0}, "ground_state": {"method": "r²SCAN", "program": "dft", "energy_above_hull_meV_per_atom": 82, "magnetic_order": "none"}, "notes_on_the_results": {"notes": ["Without the coupling, neither edge is a threefold level that lies clear of the other bands, so no split-off energy is given.", "The remaining notes are on the crystal's structure and ground state.", "In r²SCAN, a gap as narrow as this crystal's is often half the real one, or less."]}, "run_times": {"this_property": ["r²SCAN+SOC single point with band energies (16 atoms, 72 k-points, with a search for the band edges over many further k-points): 13 s on 16 vCPUs (AMD EPYC)."]}}